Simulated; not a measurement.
{"formula": "AgIrO3", "space_group": "P-1", "property": "orbital make-up of the electronic states", "method": {"name": "r²SCAN, with Löwdin's projections of the states", "program": "our DFT code", "known_error": "In our tests on 61 crystals, our DFT code and VASP agreed within 0.05 eV on a centre and 1 point on a share nine times in ten, but another choice of orbitals often changes a share by 10 to 60% of itself, and typically moves a centre by 0.1 eV, or by 0.3 for an early metal's d and 0.7 for a metal's p."}, "notes": ["Our DFT code projects the states on free atoms' orbitals, made orthogonal by Löwdin's method, and our own script averages over energy, so counts and shares are approximate.", "A shell's centre is the mean energy of the middle 80% of its filled states, over all its element's atoms, and its marks are the means around their 10% and 90% points. Its count includes its share of the bonds, so a formally empty shell has one too.", "What a shell has below the lowest energy that is counted, as in the 2s bands of N, O and F, is left out, so its count can be short.", "Energies are from the Fermi level, and states are counted down to −12 eV. A shell may have gaps between its marks, so its centre is a mean and needn't be a level. Weight in a distant band can pull a mark far out, and the centre too.", "Densities of states are of both spins, and are converged to about 5%, except beside narrow peaks and in dips. Those at the Fermi level are averaged over about 0.1 eV, so beside a steep edge they take in its tail.", "The rest of the states lies in shells that aren't named, such as most elements' outer s, or in no orbital, as between the atoms. Most metals' empty p shells aren't projected on, so their neighbours' counts and shares take in part of that weight.", "These states are calculated without spin–orbit coupling, which would split Ir 5d.", "The remaining notes are on the crystal's structure and ground state.", "Without a U, r²SCAN can turn an insulating oxide or halide with moments into a metal.", "The magnetic orders were compared without spin–orbit coupling, which is strong on Ir, and can change which is lowest.", "r²SCAN can give a metal moments that are too large, or that the real one lacks, and can choose the wrong order."], "structure": {"cell": {"a": 5.251, "b": 5.307, "c": 6.027, "alpha": 100.2, "beta": 105.23, "gamma": 119.14}, "sites": [["Ag", "2i", 0.2271, 0.1896, 0.3983], ["Ir", "2i", 0.3321, 0.6701, 0.9979], ["O", "2i", 0.1004, 0.458, 0.1876], ["O", "2i", 0.2759, 0.288, 0.8011], ["O", "2i", 0.4846, 0.0902, 0.1971]], "relaxed_in": "r²SCAN", "starting_structure": "a calculated one from the Open Quantum Materials Database"}, "values": {"filled_shells": {"Ag 4d": {"electrons_per_atom": 9.8, "centre_eV": -2.86, "lower_mark_eV": -4.8, "upper_mark_eV": -1.6}, "Ir 5d": {"electrons_per_atom": 6.5, "centre_eV": -4.25, "lower_mark_eV": -7.7, "upper_mark_eV": -0.6}, "O 2p": {"electrons_per_atom": 4.9, "centre_eV": -4.76, "lower_mark_eV": -7.6, "upper_mark_eV": -1.3}}, "states_at_the_fermi_level_per_eV_per_atom": 0.25, "mean_states_per_eV_per_atom_in_ranges_from_the_fermi_level": {"−1.5 to 0 eV": 0.54, "−0.3 to 0 eV": 0.33, "0 to 0.3 eV": 0.53, "0 to 1.5 eV": 0.26}, "shares_at_the_fermi_level_percent": {"Ir 5d": 47, "O 2p": 40, "Ag 4d": 8, "the rest": 4}, "states_at_the_fermi_level_per_eV_per_atom_of_its_element": {"Ag 4d": 0.1, "Ir 5d": 0.59, "O 2p": 0.17}}, "ground_state": {"method": "r²SCAN", "program": "our DFT code", "energy_above_hull_meV_per_atom": 57, "magnetic_order": "antiferromagnetic"}, "notes_on_the_results": {"notes": ["Within 1.5 eV of the Fermi level the density of states, per eV and atom and averaged over about 0.1 eV, is highest (0.77) at −0.75 eV. It stays above half of that from −1.08 to −0.18 eV. Within 1.5 eV of the Fermi level it is lowest (0.000) at +1.45 eV.", "The remaining notes are on the crystal's structure and ground state.", "The crystal's relaxation began in space group R-3 with 10 atoms in the primitive cell, and didn't keep that symmetry.", "Spin–orbit coupling takes the ground state's density of states at the Fermi level from 0.25 to 0.38 per eV per atom.", "Spin–orbit coupling takes the ground state's largest spin moment from 0.57 to 0.32 μB."]}, "run_times": {"this_property": ["Our DFT code, r²SCAN single point with density of states (20 atoms, 210 k-points, 1,248-point k-mesh for the density of states, spin-polarised): 3.9 min on 16 vCPUs (AMD EPYC)."]}}